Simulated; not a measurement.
{"formula": "UAl3C3", "space_group": "P6_3/mmc", "property": "electric field gradients and quadrupole couplings", "method": {"name": "r²SCAN", "program": "dft", "known_error": "In our tests on 74 crystals, none a known magnet or with a U, 83 quadrupole couplings lay typically 10% from the measured ones, but small ones can be far off, and in four salts with nearly degenerate d orbitals Fe's Mössbauer splittings were mostly 1.6 to 3 times too large."}, "notes": ["The gradients are for atoms at rest. Vzz is the tensor's principal value of largest size. A coupling is the size of eQVzz/h, for the isotope's tabulated quadrupole moment Q (Stone, IAEA, INDC(NDS)-0833, 2021). A site's number counts its element's sites in the structure's order.", "Spin–orbit coupling is left out, which can move the gradients at and beside U. In our tests it moved some heavy elements' by next to nothing, and Bi's in Bi₂Se₃ by over half.", "The gradients are those of the magnetic state, whose order, uneven filling of the orbitals or slight distortion can give a site a gradient or an asymmetry that the structure's symmetry forbids. Where it makes a site's atoms differ, the largest is given. An NQR line leaves out the hyperfine field of that order, which would split it.", "The remaining notes are on the crystal's structure and ground state.", "A partly filled 5f shell has several states in r²SCAN, and a calculation can end in one that is up to 0.1 eV per atom above the lowest, with another gap and another ranking of the magnetic orders. In our tests, r²SCAN's volumes for metals with moments on uranium ran from 4% too small to 7% too large. In our tests against measurement, r²SCAN bound uranium's carbides too weakly, by 0.05 to 0.3 eV per atom, and most where they have least carbon.", "DFT can miss strong correlation in the 5f bands of uranium, so the real states at the Fermi level may be quite different.", "r²SCAN can give a metal moments that are too large, or that the real one lacks, and can choose the wrong order."], "caution": "Some of these results are doubtful; see the notes after them.", "values": {"sites": {"U": {"Vzz_1e21_V_per_m2": null}, "Al1": {"Vzz_1e21_V_per_m2": 6.71, "asymmetry": 0.0, "Vzz_axis": "along c", "isotope": "27Al", "quadrupole_coupling_size_MHz": 23.8, "highest_NQR_line_MHz": 7.13}, "Al2": {"Vzz_1e21_V_per_m2": -1.0, "asymmetry": 0.0, "Vzz_axis": "along c (towards a neighbouring C)", "isotope": "27Al", "quadrupole_coupling_size_MHz": 3.54, "highest_NQR_line_MHz": 1.06}, "C1": {"Vzz_1e21_V_per_m2": 0.88, "asymmetry": 0.0}, "C2": {"Vzz_1e21_V_per_m2": -0.04, "asymmetry": 0.0}}}, "structure": {"cell": {"a": 3.394, "c": 17.573}, "sites": [["U", "2a", 0, 0, 0], ["Al", "2c", "1/3", "2/3", 0.25], ["Al", "4f", "1/3", "2/3", 0.6359], ["C", "2d", "1/3", "2/3", 0.75], ["C", "4f", "1/3", "2/3", 0.0967]], "relaxed_in": "r²SCAN", "starting_structure": "a calculated one from the Materials Project"}, "ground_state": {"method": "r²SCAN", "program": "dft", "energy_above_hull_meV_per_atom": 0, "magnetic_order": "antiferromagnetic", "kind_of_order_is_decided_in_this_method": false}, "notes_on_the_results": {"notes": ["In 10²¹ V/m², Vzz comes out as −10.5 (asymmetry 0.00) at U. That isn't given as a value, since the f shell may be partly filled, and this calculation can't be relied on for which of its orbitals are filled.", "By Löwdin's projections, Al1's p orbital along the axis of Vzz holds 0.44 electrons, and the two across it 0.52 each on average; Al2's p orbital along the axis of Vzz holds 0.54 electrons, and the two across it 0.52 each on average. These counts move charge from anions to cations, so they compare only between sites with like neighbours, and to about 0.03 electron. In our tests an imbalance of under 0.2 electron followed the gradient poorly.", "At C1 and C2, a coarser mesh of k-points may change the gradient by up to a quarter, or by 0.04 × 10²¹ V/m² where it is small.", "The remaining notes are on the crystal's structure and ground state.", "The crystal's relaxation began in space group P6_3mc with 14 atoms in the primitive cell, and ended within 0.03 Å of the higher symmetry of space group P6_3/mmc.", "The ground state's moments on uranium are the spins alone, without the orbital moments that spin–orbit coupling brings. The real moments on uranium, and their order, may be quite different, and in many such metals they vanish.", "The magnetic order is undecided, since the lowest states are too close to rank with confidence."]}, "run_times": {"this_property": ["r²SCAN single point with electric field gradients, 2 runs (14 atoms, spin-polarised): 24 s (576 k-points) and 42 s (1,444 k-points) on 16 vCPUs (AMD EPYC).", "r²SCAN single point (14 atoms, 900 k-points, spin-polarised): 37 s on 16 vCPUs (AMD EPYC).", "Together these used 27 vCPU-minutes."]}}